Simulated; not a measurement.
{"formula": "LuCuS2", "space_group": "Pnma", "property": "refractive index and optical absorption", "method": {"name": "r²SCAN by independent particles, moved to HSE06's gap, without excitons, local fields, phonons or spin–orbit coupling", "program": "dft", "known_error": "In our tests on 54 crystals with direct gaps over 1.2 eV, it missed the refractive index measured below the gap by 3% on average, while Abbe numbers were about a quarter too high, and absorption near the edge was often only half the measured."}, "notes": ["The onsets share the error of HSE06's gap. In our tests on 80 compounds of Cu or Ag, HSE06 missed the measured gap by 0.35 eV on average, and was usually too narrow.", "The remaining notes are on the crystal's structure and ground state.", "r²SCAN puts Cu's and Ag's filled d levels too high, so such a compound's gap is typically 0.6 to 1.1 eV too narrow, and can close."], "values": {"refractive_index_at_long_wavelengths": 2.6, "electronic_permittivity": 6.74, "refractive_index_at_589_nm": 2.78, "refractive_index_at_589_nm_by_polarisation": {"along a": 2.67, "along b": 2.83, "along c": 2.84}, "birefringence_at_long_wavelengths": 0.115, "birefringence_at_589_nm": 0.164, "abbe_number": 10, "onset_of_direct_absorption_at_1_per_μm_eV": 3.05, "onset_above_band_gap_eV": 0.34, "onset_of_direct_absorption_at_10_per_μm_eV": 3.45, "direct_absorption_at_589_nm_per_μm": 0, "efficiency_of_an_ideal_solar_cell_0.5_μm_thick_by_direct_absorption_percent": 3.6}, "structure": {"cell": {"a": 13.126, "b": 3.876, "c": 6.192}, "sites": [["Lu", "4c", 0.1342, 0.25, -0.001], ["Cu", "4c", 0.4539, 0.25, 0.117], ["S", "4c", 0.2937, 0.25, 0.2626], ["S", "4c", 0.4599, 0.25, 0.7407]], "relaxed_in": "r²SCAN", "starting_structure": "a measured one from the Crystallography Open Database"}, "ground_state": {"method": "r²SCAN", "program": "dft", "energy_above_hull_meV_per_atom": 0, "magnetic_order": "none"}, "notes_on_the_results": {"notes": ["Every transition is moved up by 0.77 eV, which makes the least direct gap 2.78 eV, as in HSE06. The band gap in HSE06 is 2.71 eV, and without phonons nothing is absorbed between the two.", "The transition across r²SCAN's least direct gap, at Γ, is forbidden or nearly so: its Kane energy 2|p|²/m is under 0.01 eV. The first transition at that point whose mean Kane energy is 1 eV or more lies 0.69 eV higher.", "Some polarisation reaches 1 per μm at 3.02 eV, and at 3.14 eV all of them do, a spread of 0.11 eV. By axis, it is first reached at 3.14 eV along a, 3.02 eV along b and 3.08 eV along c.", "Up to 10 eV, the mean ε₂, smoothed by 0.1 eV, has peaks of 8.3 at 4.0 eV, 7.3 at 5.8 eV and 7.6 at 7.6 eV.", "Sunlight (AM1.5G) offers 3.9 mA/cm² above the band gap of 2.71 eV, of which a film 500 nm thick on a mirror, with no reflection at its front, absorbs 1.7 by direct transitions. With only the radiative loss of a perfect absorber with that gap, a film's efficiency would be 3.6%."]}, "run_times": {"this_property": ["HSE06 single point with band energies (16 atoms, 30 k-points, bands at 6 k-points): 31 s on 16 vCPUs (AMD EPYC).", "r²SCAN single point with independent-particle optics (16 atoms, 64 k-points, 193 bands, k·p interpolation between the k-points): 2.8 min on 4 vCPUs (AMD EPYC).", "r²SCAN single point with independent-particle optics (16 atoms, 64 k-points, 1 k-point for the optics, 46 empty bands): 41 s on 4 vCPUs (AMD EPYC).", "Together these used 22 vCPU-minutes."]}}